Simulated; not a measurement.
{"formula": "CaNi5", "space_group": "P6/mmm", "property": "surface energy and work function", "of": {"face": "(1 0 -1 1)", "terminations": ["CaNi2, with Ni at 0.95 Å beneath it as cut", "Ni, with Ni at 0.48 Å and Ni at 0.95 Å beneath it as cut"]}, "method": {"name": "r²SCAN on a slab", "program": "dft", "known_error": "In our r²SCAN tests on four faces of Fe and Ni, work functions were 0.25 to 1.0 eV too low, and Fe's mean surface energy matched measurement; other magnets' are untested."}, "notes": ["The slab was started in the crystal's magnetic order, and no other was tried at the face.", "The surface stress is rough: in our test on one face of a metal, it went from 0.8 to 1.9 N/m with the mesh and the thickness.", "The moments are sizes, for each element's outermost atoms, however deep those lie. Each is within a sphere whose radius is about 0.4 of its atom's shortest bond, so a change in that bond at the face changes the value by that alone.", "The cut breaks 32.1 Ca–Ni (2.82 to 3.12 Å) and 32.1 Ni–Ni (2.40 to 2.82 Å) bonds per nm², for the two new faces together.", "The slab's two sides differ, so its energy and stress are their means, and any pair of numbers is in the order of the terminations.", "The slab is bare and stoichiometric. A learned potential (PET-OMat) chose its cut and starting positions, from which r²SCAN relaxed it, with its middle held. A reconstruction may have been missed, and no other thickness was tried.", "The remaining notes are on the crystal's structure and ground state.", "r²SCAN can give a metal moments that are too large, or that the real one lacks, and can choose the wrong order."], "values": {"mean_surface_energy_J_per_m2": 1.9, "work_function_eV": [3.47, 4.22], "mean_tensile_surface_stress_averaged_over_directions_N_per_m": 1.7, "outer_atoms_move_out_from_slab_middle_A": [{"Ca": 0.02, "Ni": -0.12}, {"Ni": -0.12}], "moment_within_spheres_of_topmost_atoms_μB": [{"Ni": 0.71}, {"Ni": 0.83}], "their_moment_within_spheres_in_the_crystal_μB": [{"Ni": 0.62}, {"Ni": 0.57}]}, "structure": {"cell": {"a": 4.885, "c": 3.887}, "sites": [["Ca", "1a", 0, 0, 0], ["Ni", "2c", "1/3", "2/3", 0], ["Ni", "3g", 0.5, 0, 0.5]], "relaxed_in": "r²SCAN", "starting_structure": "a calculated one from the Materials Project", "slab": {"atoms": 24, "thickness_A": 11.4, "surface_cell": {"a": 4.88, "b": 6.24, "gamma": 67.0}}}, "ground_state": {"method": "r²SCAN", "program": "dft", "energy_above_hull_meV_per_atom": 1, "magnetic_order": "ferromagnetic"}, "notes_on_the_results": {"notes": ["Another cut of this face gives 1.91 J/m², as the mean of its two sides.", "Another cut of this face gives 1.98 J/m²."]}, "run_times": {"this_property": ["The learned potential PET-OMat, first guess at the structure, which DFT may not use (6 atoms): 10 s on 4 vCPUs (Intel Xeon).", "The learned potential PET-OMat, screening and relaxations of candidate slabs, 3 runs (at most 96 atoms): from 41 s (1 face) to 2.6 min (12 faces) on 16 vCPUs (Intel Xeon), summing to 4.1 min.", "r²SCAN relaxation in a fixed cell, 5 runs (spin-polarised, cell with vacuum): from 29 s (18 atoms, 64 k-points, 4 steps) to 7.7 min (48 atoms, 24 k-points, 4 steps) on 16 vCPUs (AMD EPYC), summing to 16 min.", "r²SCAN single point, 7 runs (spin-polarised): from 30 s (18 atoms, 144 k-points, cell with vacuum) to 9.9 min (48 atoms, 54 k-points, cell with vacuum) on 16 vCPUs (AMD EPYC), summing to 24 min.", "r²SCAN single point, 2 runs (6 atoms, spin-polarised): 25 s (2,448 k-points) and 89 s (2,688 k-points) on 4 vCPUs (AMD EPYC).", "Together these used 12 vCPU-hours.", "These runs were for 5 cuts of its faces together."]}}